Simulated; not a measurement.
{"formula": "CsHg2Cl5", "space_group": "P2_1/m", "property": "orbital make-up of the electronic states", "method": {"name": "r²SCAN+rVV10, with Löwdin's projections of the states", "program": "our DFT code", "known_error": "In our tests on 61 crystals, our DFT code and VASP agreed within 0.05 eV on a centre and 1 point on a share nine times in ten, but another choice of orbitals often changes a share by 10 to 60% of itself, and typically moves a centre by 0.1 eV, or by 0.3 for an early metal's d and 0.7 for a metal's p."}, "notes": ["Our DFT code projects the states on free atoms' orbitals, made orthogonal by Löwdin's method, and our own script averages over energy, so counts and shares are approximate.", "A shell's centre is the mean energy of the middle 80% of its filled states, over all its element's atoms, and its marks are the means around their 10% and 90% points. Its count includes its share of the bonds, so a formally empty shell has one too.", "Energies are from the valence-band top, and states are counted down to −17 eV. A shell may have gaps between its marks, so its centre is a mean and needn't be a level. Weight in a distant band can pull a mark far out, and the centre too.", "The shares of the highest filled and the lowest empty state are means over any states that are degenerate with them. Those within 0.3 eV can differ, since a flatter band nearby can outweigh that state.", "The empty d shell of Cs isn't projected on, so the other atoms' shares take in part of that weight.", "These states are calculated without spin–orbit coupling, which would split Cs 5p and Hg 5d.", "The remaining notes are on the crystal's structure and ground state.", "The gap of a halide in r²SCAN+rVV10 is typically 25 to 35% too narrow, by our tests."], "caution": "Some of these results are doubtful; see the notes after them.", "values": {"filled_shells": {"Cs 5p": {"electrons_per_atom": 6.0, "centre_eV": -5.99, "lower_mark_eV": -6.2, "upper_mark_eV": -5.6}, "Hg 5d": {"electrons_per_atom": 9.9, "centre_eV": -5.35, "lower_mark_eV": -6.1, "upper_mark_eV": -3.7}, "Cl 3p": {"electrons_per_atom": 5.6, "centre_eV": -1.49, "lower_mark_eV": -4.1, "upper_mark_eV": -0.4}}, "shares_within_0.3_eV_of_the_valence_band_top_percent": {"Cl 3p": 89, "Hg 5d": 9, "the rest": 2}, "shares_within_0.3_eV_of_the_conduction_band_bottom_percent": {"Cl 3p": 33, "Hg 5d": 5, "the rest": 62}, "shares_of_the_highest_filled_state_percent": {"Cl 3p": 84, "Hg 5d": 12, "the rest": 3}, "shares_of_the_lowest_empty_state_percent": {"Cl 3p": 30, "Hg 5d": 5, "the rest": 64}}, "structure": {"cell": {"a": 8.2, "b": 6.042, "c": 9.59, "beta": 102.55}, "sites": [["Cs", "2e", 0.0259, 0.25, 0.218], ["Hg", "2e", 0.4643, 0.25, 0.8747], ["Hg", "2e", 0.6481, 0.25, 0.4858], ["Cl", "2e", 0.1896, 0.25, 0.9032], ["Cl", "2e", 0.3673, 0.25, 0.5264], ["Cl", "2e", 0.5741, 0.25, 0.2004], ["Cl", "2e", 0.7396, 0.25, 0.8475], ["Cl", "2e", 0.94, 0.25, 0.5603]], "relaxed_in": "r²SCAN+rVV10", "starting_structure": "a calculated one from the Open Quantum Materials Database"}, "ground_state": {"method": "r²SCAN+rVV10", "program": "our DFT code", "energy_above_hull_meV_per_atom": 1, "magnetic_order": "none"}, "notes_on_the_results": {"notes": ["The highest energy at which Cs 5p holds most of the states is −5.71 eV, with no empty range between that and the next filled states.", "The rest of the states lies in shells that aren't named, such as most elements' outer s, or in no orbital, as between the atoms. At the conduction-band bottom it is so large that the named shells are a poor description. Most metals' empty p shells aren't projected on, so their neighbours' counts and shares take in part of that weight.", "The remaining notes are on the crystal's structure and ground state.", "The crystal's relaxation moved far from the starting structure."]}, "run_times": {"this_property": ["Our DFT code, r²SCAN+rVV10 single point with density of states (16 atoms, 36 k-points, 378-point k-mesh for the density of states): 42 s on 16 vCPUs (Intel Xeon)."]}}